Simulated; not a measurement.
{"formula": "Hf2Ru5GeB2", "space_group": "P4/mbm", "property": "Bader charges", "method": {"name": "r²SCAN, with Bader's analysis of the density", "program": "our DFT code", "known_error": "In our tests on over 100 crystals, our DFT code's and VASP's mean charges of an element differed by 0.01 e in the median, and by about 0.3 e at most, in perchlorates, where our DFT code's match a calculation with all the electrons."}, "notes": ["A Bader charge is not an oxidation state: in a salt it's usually smaller, and in an alloy it also counts how the atoms share the space.", "Our own script averages the atoms' charges, and gives any maximum of the density on a bond between two like atoms of a non-metal or metalloid to those atoms.", "Electrons between the atoms, as in an electride, count as an atom's unless the density has a maximum there.", "The values leave out spin–orbit coupling."], "structure": {"cell": {"a": 9.294, "c": 3.044}, "sites": [["Hf", "4g", 0.1751, 0.6751, 0], ["Ru", "2c", 0, 0.5, 0.5], ["Ru", "8j", 0.0698, 0.2138, 0.5], ["Ge", "2a", 0, 0, 0], ["B", "4g", 0.3762, 0.8762, 0]], "relaxed_in": "r²SCAN", "starting_structure": "a calculated one from the Alexandria database"}, "values": {"mean_charges_e": {"Hf": 1.74, "Ru": -0.58, "Ge": 0.11, "B": -0.35}, "mean_basin_volumes_Å3": {"Hf": 12.1, "Ru": 15.8, "Ge": 13.2, "B": 7.6}}, "ground_state": {"method": "r²SCAN", "program": "our DFT code", "energy_above_hull_meV_per_atom": 0, "magnetic_order": "none"}, "run_times": {"this_property": ["Our DFT code, r²SCAN single point with Bader charges (20 atoms, 324 k-points): 43 s on 16 vCPUs (Intel Xeon)."]}}